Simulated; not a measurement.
{"formula": "ScGeSe", "space_group": "P4/nmm", "property": "phonon-limited electrical resistivity", "method": {"name": "Harmonic phonons and their coupling to the electrons by linear response in r²SCAN, without spin–orbit coupling, and then the Boltzmann equation, whose result our own script scales to the converged plasma energy", "program": "dft", "known_error": "In our tests it gave 0.35 to 1.6 times the measured resistivities of 37 compounds, and typically 0.85 times."}, "notes": ["The mesh of phonons stands for a supercell 11 Å wide. The electrons' smearing of 0.4 eV, with which the phonons were calculated, can hide a weak charge-density wave. For the sums over the Fermi surface, the phonons and their coupling were interpolated onto a much denser mesh.", "The resistivity that is given without an axis is the inverse of the conductivity's mean over directions, the mean free path is a mean too, and the plasma energy a root mean square.", "The mean free path isn't scaled to the converged plasma energy, and its convergence with the mesh for the Fermi surface wasn't checked. With an eighth of the points on the mesh for the Fermi surface, the resistivity comes out within 1%, and the wire's differs by under 1%. The full mesh's density of states is within 3% of the converged one. The phonons' own mesh wasn't refined. At q = (0.5, 0, 0), q = (0.5, 0, 0.5), q = (0.5, 0.5, 0) and q = (0.5, 0.5, 0.5) in the reciprocal axes of the cell that is given, where a distortion would double the primitive cell, the phonons are merely interpolated, so an instability there could be missed.", "In our tests on 20 superconductors, λ in r²SCAN was typically 1.5 times the value inferred from experiment."], "caution": "Some of these results are doubtful; see the notes after them.", "structure": {"origin_choice": 2, "cell": {"a": 3.699, "c": 8.605}, "sites": [["Sc", "2c", 0.25, 0.25, 0.2817], ["Ge", "2a", 0.75, 0.25, 0], ["Se", "2c", 0.25, 0.25, 0.6235]], "relaxed_in": "r²SCAN", "starting_structure": "a calculated one from the Alexandria database"}, "values": {"resistivity_300K_microohm_cm": 24, "resistivity_by_axis_300K_microohm_cm": {"a": 17, "c": 290}, "resistivity_rise_300K_percent_per_K": 0.36, "resistivity_77K_microohm_cm": 3.9, "resistivity_of_8nm_wire_along_best_of_three_axes_300K_microohm_cm": 32, "current_weighted_mean_free_path_300K_nm": 6.7, "drude_lifetime_300K_fs": 6.9, "electronic_thermal_conductivity_by_wiedemann_franz_300K_W_per_m_K": 30, "plasma_energy_eV": 5.4, "plasma_energy_by_axis_eV": {"a": 6.5, "c": 1.4}, "root_mean_square_fermi_speed_1e6_m_per_s": 0.83, "states_of_both_spins_at_fermi_level_per_eV_per_atom": 0.32, "electron_phonon_coupling_lambda": 0.57, "transport_electron_phonon_coupling": 0.65, "phonon_energy_below_which_half_of_the_transport_coupling_lies_meV": 18, "phonon_energy_below_which_half_of_the_resistivity_at_77K_lies_meV": 14}, "ground_state": {"method": "r²SCAN", "program": "dft", "energy_above_hull_meV_per_atom": 140, "magnetic_order": "none"}, "notes_on_the_results": {"notes": ["The density of states is averaged over much less than 0.1 eV, and a mean over that range differs from it.", "In μΩ cm, the resistivity is 1207 times the transport coupling, λ_tr, over the square of the plasma energy in eV, times 0.96 for how fully 300 K excites the phonons, and times 0.94 for the rest: the current favours the states that scatter least, and the bands change within kT of the Fermi level. The rise with temperature and the value at 77 K are by Ziman's formula, which at 77 K lay 10 to 80% above the full Boltzmann equation in our tests.", "The wire is a square one along a, the best of three directions at right angles, whose walls scatter every electron diffusely. Wires in other directions may differ: in our two tests on cubic metals, they gave up to 7% more in NiAl, and about twice as much in ReO₃."]}, "run_times": {"this_property": ["r²SCAN single point, 2 runs (6 atoms): 6 s (72 k-points) and 13 s (726 k-points) on 4 vCPUs (Intel Xeon).", "r²SCAN relaxation (6 atoms, 294 k-points, 4 steps): 12 s on 4 vCPUs (Intel Xeon).", "r²SCAN DFPT electron–phonon coupling with its ground state, Boltzmann resistivity and Eliashberg equations (6 atoms, 486 k-points, 18-point q-mesh, 9,216-point fine k- and q-mesh): 14 min on 60 vCPUs (Intel Xeon).", "Together these used 14 vCPU-hours."]}}